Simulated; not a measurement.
{"formula": "MnCo2NiN", "space_group": "P4/mmm", "property": "orbital make-up of the electronic states", "method": {"name": "r²SCAN, with Löwdin's projections of the states", "program": "our DFT code", "known_error": "In our tests on 61 crystals, our DFT code and VASP agreed within 0.05 eV on a centre and 1 point on a share nine times in ten, but another choice of orbitals often changes a share by 10 to 60% of itself, and typically moves a centre by 0.1 eV, or by 0.3 for an early metal's d and 0.7 for a metal's p."}, "notes": ["Our DFT code projects the states on free atoms' orbitals, made orthogonal by Löwdin's method, and our own script averages over energy, so counts and shares are approximate.", "A shell's centre is the mean energy of the middle 80% of its filled states, over all its element's atoms, and its marks are the means around their 10% and 90% points. Its count includes its share of the bonds, so a formally empty shell has one too.", "What a shell has below the lowest energy that is counted, as in the 2s bands of N, O and F, is left out, so its count can be short.", "Energies are from the Fermi level, and states are counted down to −12 eV. A shell may have gaps between its marks, so its centre is a mean and needn't be a level. Weight in a distant band can pull a mark far out, and the centre too.", "Densities of states are of both spins, and are converged to about 5%, except beside narrow peaks and in dips. Those at the Fermi level are averaged over about 0.1 eV, so beside a steep edge they take in its tail.", "The rest of the states lies in shells that aren't named, such as most elements' outer s, or in no orbital, as between the atoms. Most metals' empty p shells aren't projected on, so their neighbours' counts and shares take in part of that weight.", "The remaining notes are on the crystal's structure and ground state.", "r²SCAN can give a metal moments that are too large, or that the real one lacks, and can choose the wrong order."], "values": {"filled_shells": {"Mn 3d": {"electrons_per_atom": 5.6, "centre_eV": -2.68, "lower_mark_eV": -5.3, "upper_mark_eV": -0.9}, "Co 3d": {"electrons_per_atom": 7.7, "centre_eV": -2.45, "lower_mark_eV": -5.2, "upper_mark_eV": -0.7}, "Ni 3d": {"electrons_per_atom": 8.8, "centre_eV": -1.81, "lower_mark_eV": -3.4, "upper_mark_eV": -0.7}, "N 2p": {"electrons_per_atom": 4.3, "centre_eV": -6.87, "lower_mark_eV": -8.4, "upper_mark_eV": -2.9}}, "states_at_the_fermi_level_per_eV_per_atom": 0.57, "mean_states_per_eV_per_atom_in_ranges_from_the_fermi_level": {"−1.5 to 0 eV": 1.31, "−0.3 to 0 eV": 0.58, "0 to 0.3 eV": 0.51, "0 to 1.5 eV": 0.55}, "shares_at_the_fermi_level_percent": {"Co 3d": 58, "Ni 3d": 21, "Mn 3d": 9, "N 2p": 7, "the rest": 6}, "states_at_the_fermi_level_per_eV_per_atom_of_its_element": {"Mn 3d": 0.27, "Co 3d": 0.81, "Ni 3d": 0.59, "N 2p": 0.19}}, "structure": {"cell": {"a": 3.693, "c": 3.892}, "sites": [["Mn", "1a", 0, 0, 0], ["Co", "2e", 0, 0.5, 0.5], ["Ni", "1c", 0.5, 0.5, 0], ["N", "1b", 0, 0, 0.5]], "relaxed_in": "r²SCAN", "starting_structure": "a calculated one from the Alexandria database"}, "ground_state": {"method": "r²SCAN", "program": "our DFT code", "energy_above_hull_meV_per_atom": 135, "magnetic_order": "ferromagnetic"}, "notes_on_the_results": {"notes": ["Within 1.5 eV of the Fermi level the density of states, per eV and atom and averaged over about 0.1 eV, is highest (2.21) at the lower end of that range. Within 1.5 eV of the Fermi level it is lowest (0.47) at +1.15 eV."]}, "run_times": {"this_property": ["Our DFT code, r²SCAN single point with density of states (5 atoms, 900 k-points, 5,508-point k-mesh for the density of states, spin-polarised): 32 s on 16 vCPUs (Intel Xeon)."]}}